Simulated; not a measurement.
{"formula": "TaNi4P2", "space_group": "P4_2/mnm", "property": "Bader charges", "method": {"name": "r²SCAN, with Bader's analysis of the density", "program": "our DFT code", "known_error": "In our tests on over 100 crystals, our DFT code's and VASP's mean charges of an element differed by 0.01 e in the median, and by about 0.3 e at most, in perchlorates, where our DFT code's match a calculation with all the electrons."}, "notes": ["A Bader charge is not an oxidation state: in a salt it's usually smaller, and in an alloy it also counts how the atoms share the space.", "Our own script averages the atoms' charges, and gives any maximum of the density on a bond between two like atoms of a non-metal or metalloid to those atoms.", "Electrons between the atoms, as in an electride, count as an atom's unless the density has a maximum there.", "The values leave out spin–orbit coupling."], "values": {"mean_charges_e": {"Ta": 1.54, "Ni": -0.02, "P": -0.74}, "mean_basin_volumes_Å3": {"Ta": 13.3, "Ni": 10.1, "P": 13.4}}, "structure": {"cell": {"a": 6.782, "c": 3.502}, "sites": [["Ta", "2a", 0, 0, 0], ["Ni", "8i", 0.1705, 0.5809, 0], ["P", "4f", 0.2783, 0.2783, 0]], "relaxed_in": "r²SCAN", "starting_structure": "a calculated one, made by putting other elements into a structure from the Materials Project or the Crystallography Open Database and relaxing it with the learned potential PET-OMat"}, "ground_state": {"method": "r²SCAN", "program": "our DFT code", "energy_above_hull_meV_per_atom": 2, "magnetic_order": "none"}, "run_times": {"this_property": ["Our DFT code, r²SCAN single point with Bader charges (14 atoms, 576 k-points): 62 s on 4 vCPUs (AMD EPYC)."]}}